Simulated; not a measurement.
{"formula": "C18H13Cl2N3OS", "space_group": "P-1", "property": "electric field gradients and quadrupole couplings", "method": {"name": "r²SCAN+rVV10", "program": "dft", "known_error": "In our tests on 74 crystals, 83 quadrupole couplings of various elements lay typically 10% from the measured ones, and within 25% four times in five, though small ones can be far off."}, "notes": ["The gradients are for atoms at rest. Vzz is the tensor's principal value of largest size. A coupling is the size of eQVzz/h, for the isotope's tabulated quadrupole moment Q (Stone, IAEA, INDC(NDS)-0833, 2021). A site's number counts its element's sites in the structure's order.", "Our tests had no ²H, and no ¹⁴N in a molecule. Where water or a CH₃, NH₃ or NH₄ group turns, a measured coupling is an average, and can be far smaller.", "The remaining notes are on the crystal's structure and ground state.", "In a crystal of molecules, the gap in r²SCAN+rVV10 was typically 35 to 45% narrower than by G₀W₀ in our tests."], "caution": "Some of these results are doubtful; see the notes after them.", "values": {"sites": {"C1": {"Vzz_1e21_V_per_m2": 2.19, "asymmetry": 0.25}, "C2": {"Vzz_1e21_V_per_m2": 2.88, "asymmetry": 0.11}, "C3": {"Vzz_1e21_V_per_m2": -2.99, "asymmetry": 0.47}, "C4": {"Vzz_1e21_V_per_m2": 2.66, "asymmetry": 0.23}, "C5": {"Vzz_1e21_V_per_m2": 2.94, "asymmetry": 0.31}, "C6": {"Vzz_1e21_V_per_m2": 3.03, "asymmetry": 0.89}, "C7": {"Vzz_1e21_V_per_m2": 1.82, "asymmetry": 0.28}, "C8": {"Vzz_1e21_V_per_m2": 4.02, "asymmetry": 0.5}, "C9": {"Vzz_1e21_V_per_m2": 2.61, "asymmetry": 0.2}, "C10": {"Vzz_1e21_V_per_m2": 2.35, "asymmetry": 0.55}, "C11": {"Vzz_1e21_V_per_m2": -3.17, "asymmetry": 0.97}, "C12": {"Vzz_1e21_V_per_m2": 2.63, "asymmetry": 0.25}, "C13": {"Vzz_1e21_V_per_m2": 0.63, "asymmetry": 0.13}, "C14": {"Vzz_1e21_V_per_m2": 2.36, "asymmetry": 0.14}, "C15": {"Vzz_1e21_V_per_m2": -2.36, "asymmetry": 0.17}, "C16": {"Vzz_1e21_V_per_m2": -1.75, "asymmetry": 0.12}, "C17": {"Vzz_1e21_V_per_m2": 1.75, "asymmetry": 0.16}, "C18": {"Vzz_1e21_V_per_m2": 2.56, "asymmetry": 0.56}, "H1": {"Vzz_1e21_V_per_m2": 2.52, "asymmetry": 0.07, "isotope": "2H", "quadrupole_coupling_size_MHz": 0.174, "highest_NQR_line_MHz": 0.133}, "H2": {"Vzz_1e21_V_per_m2": 2.85, "asymmetry": 0.07, "isotope": "2H", "quadrupole_coupling_size_MHz": 0.197, "highest_NQR_line_MHz": 0.151}, "H3": {"Vzz_1e21_V_per_m2": 2.93, "asymmetry": 0.05, "isotope": "2H", "quadrupole_coupling_size_MHz": 0.202, "highest_NQR_line_MHz": 0.154}, "H4": {"Vzz_1e21_V_per_m2": 2.53, "asymmetry": 0.07, "isotope": "2H", "quadrupole_coupling_size_MHz": 0.175, "highest_NQR_line_MHz": 0.134}, "H5": {"Vzz_1e21_V_per_m2": 2.88, "asymmetry": 0.07, "isotope": "2H", "quadrupole_coupling_size_MHz": 0.199, "highest_NQR_line_MHz": 0.153}, "H6": {"Vzz_1e21_V_per_m2": 2.85, "asymmetry": 0.1, "isotope": "2H", "quadrupole_coupling_size_MHz": 0.197, "highest_NQR_line_MHz": 0.152}, "H7": {"Vzz_1e21_V_per_m2": 2.84, "asymmetry": 0.04, "isotope": "2H", "quadrupole_coupling_size_MHz": 0.196, "highest_NQR_line_MHz": 0.149}, "H8": {"Vzz_1e21_V_per_m2": 2.88, "asymmetry": 0.06, "isotope": "2H", "quadrupole_coupling_size_MHz": 0.199, "highest_NQR_line_MHz": 0.152}, "H9": {"Vzz_1e21_V_per_m2": 2.78, "asymmetry": 0.02, "isotope": "2H", "quadrupole_coupling_size_MHz": 0.192, "highest_NQR_line_MHz": 0.145}, "H10": {"Vzz_1e21_V_per_m2": 2.81, "asymmetry": 0.03, "isotope": "2H", "quadrupole_coupling_size_MHz": 0.194, "highest_NQR_line_MHz": 0.147}, "H11": {"Vzz_1e21_V_per_m2": 2.91, "asymmetry": 0.07, "isotope": "2H", "quadrupole_coupling_size_MHz": 0.201, "highest_NQR_line_MHz": 0.154}, "H12": {"Vzz_1e21_V_per_m2": 2.87, "asymmetry": 0.07, "isotope": "2H", "quadrupole_coupling_size_MHz": 0.198, "highest_NQR_line_MHz": 0.152}, "H13": {"Vzz_1e21_V_per_m2": 3.02, "asymmetry": 0.11, "isotope": "2H", "quadrupole_coupling_size_MHz": 0.209, "highest_NQR_line_MHz": 0.162}, "O": {"Vzz_1e21_V_per_m2": 17.6, "asymmetry": 0.77, "isotope": "17O", "quadrupole_coupling_size_MHz": 10.9, "highest_NQR_line_MHz": 3.0}, "N1": {"Vzz_1e21_V_per_m2": -7.2, "asymmetry": 0.5, "isotope": "14N", "quadrupole_coupling_size_MHz": 3.56, "highest_NQR_line_MHz": 3.11}, "N2": {"Vzz_1e21_V_per_m2": -8.28, "asymmetry": 0.95, "isotope": "14N", "quadrupole_coupling_size_MHz": 4.09, "highest_NQR_line_MHz": 4.04}, "N3": {"Vzz_1e21_V_per_m2": -6.12, "asymmetry": 0.82, "isotope": "14N", "quadrupole_coupling_size_MHz": 3.03, "highest_NQR_line_MHz": 2.89}, "S": {"Vzz_1e21_V_per_m2": 18.0, "asymmetry": 0.93, "isotope": "33S", "quadrupole_coupling_size_MHz": 30.1, "highest_NQR_line_MHz": 17.1}, "Cl1": {"Vzz_1e21_V_per_m2": 35.4, "asymmetry": 0.1, "Vzz_axis": "towards a neighbouring C", "isotope": "35Cl", "quadrupole_coupling_size_MHz": 69.9, "highest_NQR_line_MHz": 35.0}, "Cl2": {"Vzz_1e21_V_per_m2": 36.0, "asymmetry": 0.14, "Vzz_axis": "towards a neighbouring C", "isotope": "35Cl", "quadrupole_coupling_size_MHz": 71.1, "highest_NQR_line_MHz": 35.7}}}, "structure": {"cell": {"a": 8.199, "b": 8.064, "c": 14.302, "alpha": 98.93, "beta": 92.07, "gamma": 120.77}, "sites": [["C", "2i", 0.0027, 0.1493, 0.3936], ["C", "2i", 0.0128, 0.7637, 0.1882], ["C", "2i", 0.0615, 0.8026, 0.7637], ["C", "2i", 0.1041, 0.3731, 0.6458], ["C", "2i", 0.082, 0.6848, 0.336], ["C", "2i", 0.1195, 0.8515, 0.6761], ["C", "2i", 0.1211, 0.2424, 0.2185], ["C", "2i", 0.1252, 0.7299, 0.9093], ["C", "2i", 0.1377, 0.754, 0.252], ["C", "2i", 0.1729, 0.2938, 0.7932], ["C", "2i", 0.1858, 0.1995, 0.3751], ["C", "2i", 0.2285, 0.361, 0.7085], ["C", "2i", 0.2185, 0.6771, 0.4051], ["C", "2i", 0.2451, 0.2436, 0.288], ["C", "2i", 0.2853, 0.7269, 0.9598], ["C", "2i", 0.3061, 0.2858, 0.8598], ["C", "2i", 0.4154, 0.2398, 0.9844], ["C", "2i", 0.4915, 0.3362, 0.8476], ["H", "2i", -0.0011, 0.5802, 0.8908], ["H", "2i", 0.0455, 0.8891, 0.5392], ["H", "2i", 0.0586, 0.8165, 0.1231], ["H", "2i", 0.0881, 0.8242, 0.9558], ["H", "2i", 0.153, 0.4288, 0.5815], ["H", "2i", 0.1663, 0.273, 0.1497], ["H", "2i", 0.145, 0.5946, 0.4593], ["H", "2i", 0.2822, 0.8029, 0.2364], ["H", "2i", 0.3298, 0.8253, 0.4423], ["H", "2i", 0.2905, 0.6079, 0.3691], ["H", "2i", 0.3704, 0.4035, 0.6906], ["H", "2i", 0.3862, 0.2757, 0.2739], ["H", "2i", 0.423, 0.6136, 0.2087], ["O", "2i", 0.1909, 0.8051, 0.8262], ["N", "2i", 0.2597, 0.226, 0.9462], ["N", "2i", 0.273, 0.6733, 0.0413], ["N", "2i", 0.4411, 0.6939, 0.072], ["S", "2i", 0.4972, 0.1967, 0.086], ["Cl", "2i", 0.3424, 0.2064, 0.4629], ["Cl", "2i", 0.3484, 0.9146, 0.6556]], "relaxed_in": "r²SCAN+rVV10", "starting_structure": "a measured one from the Crystallography Open Database"}, "ground_state": {"method": "r²SCAN+rVV10", "program": "dft", "energy_above_hull_meV_per_atom": 333, "magnetic_order": "none"}, "notes_on_the_results": {"notes": ["By Löwdin's projections, Cl1's p orbital along the axis of Vzz holds 1.27 electrons, and the two across it 1.94 each on average; Cl2's p orbital along the axis of Vzz holds 1.26 electrons, and the two across it 1.93 each on average. These counts move charge from anions to cations, so they compare only between sites with like neighbours, and to about 0.03 electron. In our tests such counts followed large changes of a gradient, but not always those of about 10%.", "Where the asymmetry is near 1, Vzz's sign and axis say little.", "The remaining notes are on the crystal's structure and ground state.", "Its volume ends 7% smaller than in the measured structure from which it began. The calculation leaves out thermal and zero-point expansion."]}, "run_times": {"this_property": ["r²SCAN+rVV10 single point with electric field gradients (76 atoms, 60 k-points): 33 s on 16 vCPUs (AMD EPYC).", "r²SCAN+rVV10 single point (76 atoms, 60 k-points): 84 s on 16 vCPUs (Intel Xeon).", "Together these used 31 vCPU-minutes."]}}